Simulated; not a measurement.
{"formula": "FeZn13", "space_group": "C2/m", "property": "magnetic ground state among collinear orders", "method": {"name": "r²SCAN", "program": "dft", "known_error": "On metals of V to Ni other than oxides and halides in our tests, it told rightly whether a magnet has a net moment or is an antiferromagnet in 82 of 96, made strong magnets' net moments 14% too large on average, and gave moments to 13 of 22 that have no magnetic order. Its competing phases and elements may have used one too. Put on one zero, their energies agreed within 0.13 meV per atom in nine of ten, but about one magnetic run in fifty ended in another state."}, "notes": ["The moments are spins alone, and a site's is that within a sphere whose radius is about 0.4 of its atom's shortest bond.", "A label such as Zn1 counts that element's sites, in the structure's order.", "Moments that are too large can reverse the polarisation's sign, as they do in iron.", "In our tests r²SCAN made most magnetic metals' net moments too large, a few by over half. A weak moment can be several times too large, and even a large one may not be real."], "caution": "Some of these results are doubtful; see the notes after them.", "structure": {"cell": {"a": 10.487, "b": 7.648, "c": 5.013, "beta": 100.86}, "sites": [["Fe", "2a", 0, 0, 0], ["Zn", "2c", 0, 0, 0.5], ["Zn", "4i", 0.2289, 0, 0.8845], ["Zn", "4i", 0.3841, 0, 0.5555], ["Zn", "8j", 0.0754, 0.2854, 0.8059], ["Zn", "8j", 0.1753, 0.184, 0.2992]], "relaxed_in": "r²SCAN", "starting_structure": "a measured one from the Crystallography Open Database"}, "values": {"magnetic_order": "ferromagnetic", "kind_of_order_is_decided_in_this_method": true, "net_moment_μB_per_formula_unit": 1.48, "magnetisation_T": 0.087, "site_moments_μB": {"Fe": 1.97, "Zn1": -0.04}, "spin_polarisation_at_fermi_level_percent": -6, "list_of_orders": [{"order": "parallel spins", "energy_meV_per_magnetic_atom": 0}, {"order": "spins opposed in none of the Fe–Fe pairs at 5.00 Å and 1/4 at 6.51 Å", "energy_meV_per_magnetic_atom": 10.1}, {"order": "spins opposed in none of the Fe–Fe pairs at 5.00 Å and half at 6.51 Å", "energy_meV_per_magnetic_atom": 13.1}, {"order": "spins opposed in all of the Fe–Fe pairs at 5.00 Å and all at 6.51 Å", "energy_meV_per_magnetic_atom": 40}]}, "ground_state": {"method": "r²SCAN", "program": "dft", "energy_above_hull_meV_per_atom": 0}, "notes_on_the_results": {"notes": ["By their coarse meshes of k-points, the list's energies can be several meV off.", "The polarisation is averaged over about 0.1 eV, and is negative since it favours the minority spin.", "Learned potentials relaxed some other structures of this formula and put them higher, and DFT didn't calculate them, so one may still be lower.", "This is the lowest state found from 12 collinear starts. The list's distances and energies, per Fe, are from rougher runs with fewer k-points, on the structure relaxed from parallel spins. With the two compared states relaxed and with the full k-points, the best other state of short period lies 9.8 meV per Fe higher. An order that turns over less often, as with two layers up and two down, lies closer to parallel spins, at +9.0 meV per Fe with the full k-points, but isn't counted as the best other state. The list leaves out further states, from +42 up."]}}